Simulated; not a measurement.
{"formula": "BaB2O4", "space_group": "R-3c", "property": "infrared spectrum", "method": {"name": "r²SCAN, from the harmonic vibrations at Γ and the Born charges", "program": "dft", "known_error": "In our tests of r²SCAN on 200 measured infrared and Raman lines of 41 crystals, half of the frequencies were within 1.6% and nine in ten within 7%, soft ones worst, but no intensity was compared with a measurement."}, "notes": ["By symmetry, the optical modes are 10A1g + 21Eg, seen in Raman spectra alone; 10A2u + 20Eu, seen in infrared spectra alone; and 10A1u + 11A2g, seen in neither.", "Only a few kinds of bond are examined in naming a mode's motion, so it may also stretch others.", "The lines are at their harmonic, transverse frequencies. Stability away from Γ wasn't calculated. Intensities are areas, averaged over directions and for a mole of the formula as it's written. A relative one has the largest as 100, and is null where symmetry forbids the line. Brackets give the direction of the field that is absorbed. Only the main shares of the kinetic energy are given.", "The remaining notes are on the crystal's structure and ground state.", "A real form can lie above another if it is made at high pressure or temperature. DFT can also misrank two forms, as r²SCAN puts rutile above anatase, and hcp Co above bcc.", "The gap in r²SCAN is typically 20 to 30% too narrow, by our tests."], "caution": "Some of these results are doubtful; see the notes after them.", "structure": {"cell": {"a": 7.247, "c": 39.425}, "sites": [["Ba", "6a", 0, 0, 0.25], ["Ba", "12c", 0, 0, 0.1506], ["B", "36f", 0.0347, 0.2115, 0.4621], ["O", "36f", 0.0098, 0.2704, 0.7974], ["O", "36f", 0.0333, 0.2051, 0.5388]], "relaxed_in": "r²SCAN", "starting_structure": "a measured one from the Crystallography Open Database"}, "values": {"infrared_active_lines": 30, "strongest_line_cm-1": 1252, "its_intensity_km_per_mol": 2085, "total_intensity_km_per_mol": 5351, "highest_polar_longitudinal_frequency_cm-1": 1509, "lines": [{"frequency_cm-1": 35, "symmetry": "Eu (⊥ c)", "relative_intensity": 0, "raman_active": false, "kinetic_energy": "Ba 59%, O 31%"}, {"frequency_cm-1": 44, "symmetry": "Eg", "relative_intensity": null, "raman_active": true, "kinetic_energy": "Ba 69%, O 25%"}, {"frequency_cm-1": 66, "symmetry": "A1u", "relative_intensity": null, "raman_active": false, "kinetic_energy": "Ba 52%, O 35%"}, {"frequency_cm-1": 76, "symmetry": "A2g", "relative_intensity": null, "raman_active": false, "kinetic_energy": "Ba 93%"}, {"frequency_cm-1": 81, "symmetry": "Eu (⊥ c)", "relative_intensity": 0, "raman_active": false, "kinetic_energy": "Ba 86%"}, {"frequency_cm-1": 85, "symmetry": "A1g", "relative_intensity": null, "raman_active": true, "kinetic_energy": "Ba 95%"}, {"frequency_cm-1": 94, "symmetry": "Eg", "relative_intensity": null, "raman_active": true, "kinetic_energy": "Ba 73%, O 22%"}, {"frequency_cm-1": 97, "symmetry": "Eg", "relative_intensity": null, "raman_active": true, "kinetic_energy": "O 75%, B 17%"}, {"frequency_cm-1": 104, "symmetry": "Eg", "relative_intensity": null, "raman_active": true, "kinetic_energy": "O 73%"}, {"frequency_cm-1": 104, "symmetry": "A2u (∥ c)", "relative_intensity": 2, "raman_active": false, "kinetic_energy": "O 52%, Ba 31%, B 17%"}, {"frequency_cm-1": 110, "symmetry": "Eg", "relative_intensity": null, "raman_active": true, "kinetic_energy": "Ba 83%, O 15%"}, {"frequency_cm-1": 115, "symmetry": "A2g", "relative_intensity": null, "raman_active": false, "kinetic_energy": "O 61%, B 21%, Ba 18%", "motion": "shifts B₃O₆ groups"}, {"frequency_cm-1": 117, "symmetry": "Eu (⊥ c)", "relative_intensity": 3, "raman_active": false, "kinetic_energy": "O 73%, Ba 17%"}, {"frequency_cm-1": 120, "symmetry": "A1g", "relative_intensity": null, "raman_active": true, "kinetic_energy": "O 74%, B 26%", "motion": "shifts B₃O₆ groups"}, {"frequency_cm-1": 121, "symmetry": "A2g", "relative_intensity": null, "raman_active": false, "kinetic_energy": "Ba 67%, O 29%"}, {"frequency_cm-1": 125, "symmetry": "Eu (⊥ c)", "relative_intensity": 0, "raman_active": false, "kinetic_energy": "O 56%, Ba 32%"}, {"frequency_cm-1": 132, "symmetry": "A1u", "relative_intensity": null, "raman_active": false, "kinetic_energy": "O 44%, Ba 42%"}, {"frequency_cm-1": 134, "symmetry": "Eu (⊥ c)", "relative_intensity": 3, "raman_active": false, "kinetic_energy": "O 75%, Ba 15%"}, {"frequency_cm-1": 136, "symmetry": "Eg", "relative_intensity": null, "raman_active": true, "kinetic_energy": "O 61%, Ba 26%"}, {"frequency_cm-1": 138, "symmetry": "A2u (∥ c)", "relative_intensity": 0, "raman_active": false, "kinetic_energy": "Ba 92%"}, {"frequency_cm-1": 146, "symmetry": "Eu (⊥ c)", "relative_intensity": 4, "raman_active": false, "kinetic_energy": "O 75%, Ba 18%", "motion": "bends B₃O₆ groups"}, {"frequency_cm-1": 147, "symmetry": "Eg", "relative_intensity": null, "raman_active": true, "kinetic_energy": "O 64%, Ba 24%"}, {"frequency_cm-1": 155, "symmetry": "A2g", "relative_intensity": null, "raman_active": false, "kinetic_energy": "O 82%", "motion": "turns B₃O₆ groups"}, {"frequency_cm-1": 162, "symmetry": "A1g", "relative_intensity": null, "raman_active": true, "kinetic_energy": "O 85%", "motion": "turns B₃O₆ groups"}, {"frequency_cm-1": 189, "symmetry": "Eu (⊥ c)", "relative_intensity": 0, "raman_active": false, "kinetic_energy": "O 89%", "motion": "turns B₃O₆ groups"}, {"frequency_cm-1": 201, "symmetry": "Eu (⊥ c)", "relative_intensity": 2, "raman_active": false, "kinetic_energy": "O 81%", "motion": "turns B₃O₆ groups"}, {"frequency_cm-1": 206, "symmetry": "A2u (∥ c)", "relative_intensity": 0, "raman_active": false, "kinetic_energy": "O 83%", "motion": "turns B₃O₆ groups"}, {"frequency_cm-1": 212, "symmetry": "A1u", "relative_intensity": null, "raman_active": false, "kinetic_energy": "O 84%", "motion": "turns B₃O₆ groups"}, {"frequency_cm-1": 214, "symmetry": "Eg", "relative_intensity": null, "raman_active": true, "kinetic_energy": "O 97%", "motion": "bends B₃O₆ groups"}, {"frequency_cm-1": 220, "symmetry": "Eg", "relative_intensity": null, "raman_active": true, "kinetic_energy": "O 91%"}, {"frequency_cm-1": 227, "symmetry": "A2u (∥ c)", "relative_intensity": 7, "raman_active": false, "kinetic_energy": "O 87%", "motion": "bends B₃O₆ groups"}, {"frequency_cm-1": 289, "symmetry": "A2g", "relative_intensity": null, "raman_active": false, "kinetic_energy": "O 79%"}, {"frequency_cm-1": 294, "symmetry": "A1u", "relative_intensity": null, "raman_active": false, "kinetic_energy": "O 89%", "motion": "bends B₃O₆ groups"}, {"frequency_cm-1": 295, "symmetry": "A1g", "relative_intensity": null, "raman_active": true, "kinetic_energy": "O 92%"}, {"frequency_cm-1": 395, "symmetry": "Eu (⊥ c)", "relative_intensity": 2, "raman_active": false, "kinetic_energy": "O 98%", "motion": "bends B₃O₆ groups"}, {"frequency_cm-1": 397, "symmetry": "Eg", "relative_intensity": null, "raman_active": true, "kinetic_energy": "O 98%", "motion": "bends B₃O₆ groups"}, {"frequency_cm-1": 398, "symmetry": "Eu (⊥ c)", "relative_intensity": 4, "raman_active": false, "kinetic_energy": "O 98%", "motion": "bends B₃O₆ groups"}, {"frequency_cm-1": 400, "symmetry": "Eg", "relative_intensity": null, "raman_active": true, "kinetic_energy": "O 98%", "motion": "bends B₃O₆ groups"}, {"frequency_cm-1": 478, "symmetry": "Eg", "relative_intensity": null, "raman_active": true, "kinetic_energy": "O 79%, B 21%", "motion": "bends B₃O₆ groups"}, {"frequency_cm-1": 479, "symmetry": "Eg", "relative_intensity": null, "raman_active": true, "kinetic_energy": "O 79%, B 21%", "motion": "bends B₃O₆ groups"}, {"frequency_cm-1": 481, "symmetry": "Eu (⊥ c)", "relative_intensity": 0, "raman_active": false, "kinetic_energy": "O 79%, B 21%", "motion": "bends B₃O₆ groups"}, {"frequency_cm-1": 482, "symmetry": "Eu (⊥ c)", "relative_intensity": 0, "raman_active": false, "kinetic_energy": "O 79%, B 21%", "motion": "bends B₃O₆ groups"}, {"frequency_cm-1": 605, "symmetry": "A2g", "relative_intensity": null, "raman_active": false, "kinetic_energy": "O 67%, B 33%", "motion": "bends B₃O₆ groups"}, {"frequency_cm-1": 608, "symmetry": "A1g", "relative_intensity": null, "raman_active": true, "kinetic_energy": "O 69%, B 31%", "motion": "bends B₃O₆ groups"}, {"frequency_cm-1": 612, "symmetry": "A2u (∥ c)", "relative_intensity": 0, "raman_active": false, "kinetic_energy": "O 70%, B 30%", "motion": "bends B₃O₆ groups"}, {"frequency_cm-1": 614, "symmetry": "A1u", "relative_intensity": null, "raman_active": false, "kinetic_energy": "O 71%, B 29%", "motion": "bends B₃O₆ groups"}, {"frequency_cm-1": 629, "symmetry": "A2g", "relative_intensity": null, "raman_active": false, "kinetic_energy": "O 74%, B 26%", "motion": "bends B₃O₆ groups"}, {"frequency_cm-1": 632, "symmetry": "A1g", "relative_intensity": null, "raman_active": true, "kinetic_energy": "O 74%, B 26%", "motion": "bends B₃O₆ groups"}, {"frequency_cm-1": 633, "symmetry": "A2u (∥ c)", "relative_intensity": 0, "raman_active": false, "kinetic_energy": "O 73%, B 27%", "motion": "bends B₃O₆ groups"}, {"frequency_cm-1": 637, "symmetry": "A1u", "relative_intensity": null, "raman_active": false, "kinetic_energy": "O 73%, B 27%", "motion": "bends B₃O₆ groups"}, {"frequency_cm-1": 685, "symmetry": "Eg", "relative_intensity": null, "raman_active": true, "kinetic_energy": "B 86%", "motion": "bends B₃O₆ groups"}, {"frequency_cm-1": 692, "symmetry": "Eg", "relative_intensity": null, "raman_active": true, "kinetic_energy": "B 85%", "motion": "bends B₃O₆ groups"}, {"frequency_cm-1": 705, "symmetry": "Eu (⊥ c)", "relative_intensity": 0, "raman_active": false, "kinetic_energy": "B 85%, O 15%", "motion": "bends B₃O₆ groups"}, {"frequency_cm-1": 711, "symmetry": "Eu (⊥ c)", "relative_intensity": 0, "raman_active": false, "kinetic_energy": "B 84%, O 16%", "motion": "bends B₃O₆ groups"}, {"frequency_cm-1": 714, "symmetry": "A2u (∥ c)", "relative_intensity": 11, "raman_active": false, "kinetic_energy": "B 73%, O 27%", "motion": "bends B₃O₆ groups"}, {"frequency_cm-1": 744, "symmetry": "A1u", "relative_intensity": null, "raman_active": false, "kinetic_energy": "B 68%, O 32%", "motion": "bends B₃O₆ groups"}, {"frequency_cm-1": 756, "symmetry": "A1g", "relative_intensity": null, "raman_active": true, "kinetic_energy": "B 63%, O 37%", "motion": "bends B₃O₆ groups"}, {"frequency_cm-1": 760, "symmetry": "A2g", "relative_intensity": null, "raman_active": false, "kinetic_energy": "B 61%, O 39%", "motion": "bends B₃O₆ groups"}, {"frequency_cm-1": 773, "symmetry": "A2u (∥ c)", "relative_intensity": 0, "raman_active": false, "kinetic_energy": "O 100%", "motion": "stretches B–O symmetrically"}, {"frequency_cm-1": 773, "symmetry": "A1u", "relative_intensity": null, "raman_active": false, "kinetic_energy": "O 99%", "motion": "stretches B–O symmetrically"}, {"frequency_cm-1": 775, "symmetry": "A2g", "relative_intensity": null, "raman_active": false, "kinetic_energy": "O 90%"}, {"frequency_cm-1": 776, "symmetry": "A1g", "relative_intensity": null, "raman_active": true, "kinetic_energy": "O 92%"}, {"frequency_cm-1": 964, "symmetry": "Eu (⊥ c)", "relative_intensity": 3, "raman_active": false, "kinetic_energy": "O 85%", "motion": "stretches B–O"}, {"frequency_cm-1": 965, "symmetry": "Eu (⊥ c)", "relative_intensity": 0, "raman_active": false, "kinetic_energy": "O 86%", "motion": "stretches B–O"}, {"frequency_cm-1": 969, "symmetry": "Eg", "relative_intensity": null, "raman_active": true, "kinetic_energy": "O 86%", "motion": "stretches B–O"}, {"frequency_cm-1": 970, "symmetry": "Eg", "relative_intensity": null, "raman_active": true, "kinetic_energy": "O 87%", "motion": "stretches B–O"}, {"frequency_cm-1": 1118, "symmetry": "A2g", "relative_intensity": null, "raman_active": false, "kinetic_energy": "B 52%, O 48%", "motion": "stretches B–O antisymmetrically"}, {"frequency_cm-1": 1118, "symmetry": "A1g", "relative_intensity": null, "raman_active": true, "kinetic_energy": "B 52%, O 48%", "motion": "stretches B–O antisymmetrically"}, {"frequency_cm-1": 1118, "symmetry": "A2u (∥ c)", "relative_intensity": 0, "raman_active": false, "kinetic_energy": "B 52%, O 48%", "motion": "stretches B–O antisymmetrically"}, {"frequency_cm-1": 1118, "symmetry": "A1u", "relative_intensity": null, "raman_active": false, "kinetic_energy": "B 52%, O 48%", "motion": "stretches B–O antisymmetrically"}, {"frequency_cm-1": 1230, "symmetry": "Eg", "relative_intensity": null, "raman_active": true, "kinetic_energy": "B 66%, O 34%", "motion": "stretches B–O"}, {"frequency_cm-1": 1238, "symmetry": "Eg", "relative_intensity": null, "raman_active": true, "kinetic_energy": "B 67%, O 33%", "motion": "stretches B–O"}, {"frequency_cm-1": 1252, "symmetry": "Eu (⊥ c)", "relative_intensity": 100, "raman_active": false, "kinetic_energy": "B 66%, O 34%", "motion": "stretches B–O"}, {"frequency_cm-1": 1261, "symmetry": "Eu (⊥ c)", "relative_intensity": 6, "raman_active": false, "kinetic_energy": "B 67%, O 33%", "motion": "stretches B–O"}, {"frequency_cm-1": 1406, "symmetry": "Eu (⊥ c)", "relative_intensity": 86, "raman_active": false, "kinetic_energy": "B 72%, O 28%", "motion": "stretches B–O"}, {"frequency_cm-1": 1407, "symmetry": "Eu (⊥ c)", "relative_intensity": 21, "raman_active": false, "kinetic_energy": "B 72%, O 28%", "motion": "stretches B–O"}, {"frequency_cm-1": 1417, "symmetry": "Eg", "relative_intensity": null, "raman_active": true, "kinetic_energy": "B 72%, O 28%", "motion": "stretches B–O"}, {"frequency_cm-1": 1419, "symmetry": "Eg", "relative_intensity": null, "raman_active": true, "kinetic_energy": "B 72%, O 28%", "motion": "stretches B–O"}, {"frequency_cm-1": 1505, "symmetry": "A2u (∥ c)", "relative_intensity": 0, "raman_active": false, "kinetic_energy": "B 75%, O 25%", "motion": "stretches B–O"}, {"frequency_cm-1": 1513, "symmetry": "A1u", "relative_intensity": null, "raman_active": false, "kinetic_energy": "B 75%, O 25%", "motion": "stretches B–O"}, {"frequency_cm-1": 1525, "symmetry": "A2g", "relative_intensity": null, "raman_active": false, "kinetic_energy": "B 75%, O 25%", "motion": "stretches B–O"}, {"frequency_cm-1": 1531, "symmetry": "A1g", "relative_intensity": null, "raman_active": true, "kinetic_energy": "B 75%, O 25%", "motion": "stretches B–O"}]}, "ground_state": {"method": "r²SCAN", "program": "dft", "energy_above_hull_meV_per_atom": 8, "magnetic_order": "none"}, "notes_on_the_results": {"notes": ["The second strongest line, at 1406 cm⁻¹, is 86% as strong as the strongest, so a small error could make them change places.", "The Born charges, as means over directions and each element's atoms, are 2.64 for Ba, 2.03 for B and −1.68 for O. A line's dipole needn't follow from the mean Born charges, since their principal values run from 2.19 to 3.28 for Ba, from 0.71 to 3.14 for B and from −2.68 to −0.64 for O.", "The remaining notes are on the crystal's structure and ground state.", "The crystal lies 8 meV per atom above another structure of this formula, one from our own calculations in space group P2_1/c."]}, "run_times": {"this_property": ["r²SCAN DFPT Γ-point phonons, permittivity and Born charges with their ground state (42 atoms, 25 k-points, further k-points of its own for the field's response): 2.0 min on 16 vCPUs (AMD EPYC)."]}}